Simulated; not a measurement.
{"formula": "Mg2CuIn3", "space_group": "Cmcm", "property": "optical response and colour of a metal", "method": {"name": "r²SCAN", "program": "dft", "known_error": "In our tests on 21 metals, its reflectance near 633 nm missed the measured one by 4 percentage points in the median, but by 19 to 28 in copper, TiN and AuAl₂, and in an earlier test by 38 in VN."}, "notes": ["The spectrum is that of independent particles, without local fields or spin–orbit coupling. The free electrons' damping isn't calculated, but taken as 0.1 eV. The transitions between bands are smeared by 0.1 eV, and their lifetimes, which would smooth peaks and dips, are left out.", "A reflectance is a flat surface's at normal incidence, and the colour is that of its mirror reflection in daylight. They and ε are means over polarisations. The film is free-standing and has that mean ε, and the sunlight is AM1.5G. The sphere is far smaller than the wavelength, and a value for a range is a mean over photon energy.", "The lowest plasmon is taken as the first energy at which ε₁ rises through zero with an ε₂ under 2, or under 5 if that zero is sharp. The strongest peak of energy loss can lie far higher. Over 8 eV ε₁ often grazes zero, so the plasmon can be many eV wide, and another zero could have counted. Its energy hasn't been tested against measurement."], "values": {"unscreened_plasma_energy_of_free_electrons_eV": 6.72, "least_unscreened_plasma_energy_over_polarisations_eV": 5.76, "polarisation_of_plasmon_and_onset": "along c", "lowest_plasmon_eV": 11.68, "interband_onset_eV": null, "reflectance_percent": {"450 nm": 80, "550 nm": 81, "633 nm": 82, "650 nm": 82}, "permittivity_at_633_nm": {"ε1": -29, "ε2": 23}, "interband_ε2": {"0.5 eV": 145, "0.75 eV": 71, "1 eV": 47, "1.25 eV": 40, "1.5 eV": 39, "2 eV": 21, "3 eV": 7.6, "5 eV": 2.2}, "plasmonic_quality_−ε1/ε2_at_633_nm": 1.3, "colour_CIELAB": {"L*": 92, "a*": 0, "b*": 1, "C*": 1}, "sunlight_absorbed_by_an_opaque_piece_percent": 18, "daylight_through_a_10_nm_film_percent": 16, "width_of_hyperbolic_range_eV": 0.0, "absorption_of_a_small_sphere_in_water_um2_per_um3": {"400 to 700 nm": 8.0, "700 to 1350 nm": 1.9}, "mean_interband_ε2_from_800_to_2500_nm": 61}, "structure": {"cell": {"a": 14.113, "b": 5.709, "c": 6.334}, "sites": [["Mg", "8e", 0.1441, 0, 0], ["Cu", "4c", 0, 0.22, 0.25], ["In", "4c", 0, 0.733, 0.25], ["In", "8g", 0.1722, 0.4591, 0.25]], "relaxed_in": "r²SCAN", "starting_structure": "a calculated one from the Alexandria database"}, "ground_state": {"method": "r²SCAN", "program": "dft", "energy_above_hull_meV_per_atom": 71, "magnetic_order": "none"}, "notes_on_the_results": {"notes": ["The free electrons' plasma energy is 6.72 eV (5.8 along a, 6.7 along b and 7.6 along c). The plasmon is given for light polarised along c, where the crystal conducts best. With the transitions between bands, the lowest plasmon lies at 11.68 eV, where that polarisation's ε₁ rises through zero and ε₂, with the free electrons' part, is 0.28.", "For light polarised along c, the ε₂ of the transitions between bands is already over 1 at 0.3 eV, the lowest energy that is looked at, so no onset is given. A clear window, in which it stays under 1 just above the plasmon, is looked for only where the plasmon lies under 5 eV.", "At 633 nm, depending on the polarisation, it reflects 79% along a, 84% along b and 82% along c, a contrast of 5 points.", "The absorption of a small sphere of it in water has no strong, clear peak between 0.5 and 5 eV, but rises to 142 μm² per μm³ by 5 eV. The sphere's plasmon needs ε₁ near −3.5 and a small ε₂."]}, "run_times": {"this_property": ["r²SCAN single point with independent-particle optics (12 atoms, 240 k-points, 120-point k-mesh for the optics, 152 bands, k·p interpolation between the k-points): 88 s on 4 vCPUs (AMD EPYC)."]}}